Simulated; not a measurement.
{"material": "amorphous SiO₂ on InAlAs₂", "family": "amorphous insulators on silicon, germanium and other cubic channels", "design": {"channel": "InAlAs2", "host": "Si", "guest": null, "share": 0.1, "nitrogen": 0}, "what": "one periodic stack of amorphous SiO₂ and InAlAs₂(001), with two interfaces", "formula": "Al24In24As40O118Si53", "method": "A stack is periodic, with two abrupt interfaces on InAlAs₂(001), and has no native oxide, interlayer, hydrogen or fixed charge. Both of the channel's faces end in Al and In. The insulator has just enough extra anions to take the electrons of the faces' cut bonds. The channel is an unstrained, ordered cell of eight atoms, and not a random alloy. The insulator was melted and quenched between the faces by the learned potential PET-MAD, with every mass set to 25 u, under restraints that keep the channel whole, its back bonds free of anions, the anions apart and the film unpolarised. Then r²SCAN relaxed it for up to about eight steps at one k-point, with the channel's inner planes held, and lined up the two sides by the potentials at their atoms. The insulator's edges are medians over 6 cells of the glass alone, which PET-MAD quenched and r²SCAN relaxed. They are from PBE0 with 1/ε∞ of exact exchange, in one snapshot of PET-MAD's zero-point and 300 K vibrations. The channel's edges are HSE06's at r²SCAN's lattice, with the valence edge raised as spin–orbit coupling raises r²SCAN's. The code is our DFT code, but for the channel's lattice and spin–orbit shift and the glass's ε∞, which are VASP's.", "check_against_measurements": {"summary": "This method failed its check, against internal photoemission from one group on 12 channels and photoemission from seven groups on silicon. Between channels, a change in the insulator's conduction edge over the channel's valence edge was 0.68 eV off (root mean square), where 0.5 was allowed and predicting no change gives 0.70. A change of insulator was 0.69 eV off for electrons, against 0.64, and 0.87 for holes, against 0.92. Without silica, both were about twice as far off as predicting no change. Against internal photoemission, the conduction edges of insulators other than silica lay 0.5 eV too low on silicon, on average, and 0.5 eV too high on germanium. Barriers for holes were 0.7 eV too high on average, and Al₂O₃'s and HfO₂'s on silicon 0.9 to 2.3 eV too high. Nine of the alloy channels weren't compared, SiGe among them. The channel's gap, which the barrier for electrons subtracts, is unchecked, as are the density, the permittivity and the bonds.", "properties": {}}, "caveats": ["The potential feels no long-range field, and it sets where the ions near the interface end up, and so the interface's dipole. Melting eight pairs again in r²SCAN moved their mean barriers by up to 0.7 eV, and the standard errors leave that out.", "A stack has a gap if r²SCAN gives it over 0.3 eV at its one k-point. The others are averaged in, and the mean is unsound if they are the majority.", "By our own rule, a cell is partly crystallised if its cations' strongest Bragg peak is over half a perfect crystal's. Glassy ones have 0.15 to 0.4 of it, and some lie between.", "The hybrid's gaps of these glasses can miss those of real films by about 2 eV either way. Silica's is 9.9 eV against a measured 8.9 (Afanas'ev and Stesmans, 2000)."], "this_stack": {"electron_barrier_ev": 4.742, "hole_barrier_ev": 3.726, "r2scan_gap_at_one_k_point_ev": 0.086}, "mean_of_all_stacks": {"electron_barrier_ev": 3.453, "hole_barrier_ev": 5.015, "percent_with_a_gap": 90.0}, "partly_crystallised": false, "strongest_bragg_peak_of_the_cations": 0.149, "mean_atom_of_the_channel_faces": {"bonds_to_insulator_anions": 1.875, "bonds_to_insulator_cations": 0.125, "bonds_along_the_face": 0.0, "share_with_under_four_bonds": 0.188}, "largest_force_left_ev_angstrom": 0.02, "quench_ps": 13.8, "structure_from_learned_potential": {"lattice_angstrom": [[11.771, 0.0, 0.0], [0.0, 11.771, 0.0], [0.0, 0.0, 33.832]], "sites_fractional": [["Al", 0.0188, 0.0215, 0.4384], ["In", 0.2084, 0.2526, 0.4326], ["Al", 0.0136, 0.5251, 0.4192], ["In", 0.226, 0.7528, 0.4272], ["Al", 0.5082, 0.0468, 0.4375], ["In", 0.726, 0.2389, 0.4226], ["Al", 0.4621, 0.531, 0.4379], ["In", 0.7249, 0.7302, 0.4417], ["As", 0.1083, 0.3785, 0.381], ["As", 0.3769, 0.1448, 0.3919], ["As", 0.1093, 0.8938, 0.3877], ["As", 0.3784, 0.6427, 0.3859], ["As", 0.5995, 0.3996, 0.3953], ["As", 0.8874, 0.1223, 0.3913], ["As", 0.6034, 0.8764, 0.3984], ["As", 0.8789, 0.6495, 0.3884], ["Al", 0.9942, 0.2437, 0.345], ["In", 0.2573, 0.0079, 0.3467], ["Al", 0.0014, 0.7583, 0.3456], ["In", 0.2563, 0.5041, 0.3451], ["Al", 0.5, 0.2611, 0.3487], ["In", 0.7448, 0.9909, 0.3505], ["Al", 0.5062, 0.7569, 0.3475], ["In", 0.7515, 0.5054, 0.3487], ["As", 0.1142, 0.125, 0.3044], ["As", 0.3858, 0.375, 0.3044], ["As", 0.1142, 0.625, 0.3044], ["As", 0.3858, 0.875, 0.3044], ["As", 0.6142, 0.125, 0.3044], ["As", 0.8858, 0.375, 0.3044], ["As", 0.6142, 0.625, 0.3044], ["As", 0.8858, 0.875, 0.3044], ["Al", 0.0, 0.0, 0.2609], ["In", 0.25, 0.25, 0.2609], ["Al", 0.0, 0.5, 0.2609], ["In", 0.25, 0.75, 0.2609], ["Al", 0.5, 0.0, 0.2609], ["In", 0.75, 0.25, 0.2609], ["Al", 0.5, 0.5, 0.2609], ["In", 0.75, 0.75, 0.2609], ["As", 0.1142, 0.375, 0.2175], ["As", 0.3858, 0.125, 0.2175], ["As", 0.1142, 0.875, 0.2175], ["As", 0.3858, 0.625, 0.2175], ["As", 0.6142, 0.375, 0.2175], ["As", 0.8858, 0.125, 0.2175], ["As", 0.6142, 0.875, 0.2175], ["As", 0.8858, 0.625, 0.2175], ["Al", 0.0, 0.25, 0.174], ["In", 0.25, 0.0, 0.174], ["Al", 0.0, 0.75, 0.174], ["In", 0.25, 0.5, 0.174], ["Al", 0.5, 0.25, 0.174], ["In", 0.75, 0.0, 0.174], ["Al", 0.5, 0.75, 0.174], ["In", 0.75, 0.5, 0.174], ["As", 0.1142, 0.125, 0.1305], ["As", 0.3858, 0.375, 0.1305], ["As", 0.1142, 0.625, 0.1305], ["As", 0.3858, 0.875, 0.1305], ["As", 0.6142, 0.125, 0.1305], ["As", 0.8858, 0.375, 0.1305], ["As", 0.6142, 0.625, 0.1305], ["As", 0.8858, 0.875, 0.1305], ["Al", 0.0003, 0.9964, 0.0866], ["In", 0.2547, 0.2462, 0.0857], ["Al", 0.9992, 0.5023, 0.0887], ["In", 0.2595, 0.7357, 0.0827], ["Al", 0.5124, 0.988, 0.0897], ["In", 0.7563, 0.244, 0.0855], ["Al", 0.5012, 0.4945, 0.0878], ["In", 0.7576, 0.7457, 0.0848], ["As", 0.1129, 0.382, 0.0478], ["As", 0.408, 0.1123, 0.0472], ["As", 0.1081, 0.8695, 0.0416], ["As", 0.4011, 0.6078, 0.0401], ["As", 0.6171, 0.3725, 0.0437], ["As", 0.892, 0.1177, 0.0399], ["As", 0.618, 0.8721, 0.0424], ["As", 0.902, 0.6238, 0.04], ["Al", 0.0302, 0.2416, 0.0032], ["In", 0.2686, 0.9853, 0.0083], ["Al", 0.0334, 0.7299, 0.991], ["In", 0.2609, 0.4739, 0.9979], ["Al", 0.4968, 0.2528, 0.0009], ["In", 0.7505, 0.9941, 0.9975], ["Al", 0.51, 0.7701, 0.9893], ["In", 0.7401, 0.5143, 0.0039], ["O", 0.6126, 0.8765, 0.5882], ["O", 0.4832, 0.6494, 0.7948], ["O", 0.4357, 0.7679, 0.8807], ["Si", 0.4173, 0.2873, 0.5632], ["Si", 0.4081, 0.0876, 0.7017], ["O", 0.4213, 0.6793, 0.5303], ["O", 0.9211, 0.2504, 0.7928], ["Si", 0.2391, 0.9951, 0.6442], ["O", 0.8142, 0.4292, 0.771], ["O", 0.9277, 0.3609, 0.6573], ["Si", 0.2234, 0.3722, 0.62], ["Si", 0.1131, 0.4825, 0.7907], ["Si", 0.5115, 0.9012, 0.7609], ["O", 0.4337, 0.2148, 0.889], ["Si", 0.9928, 0.4178, 0.4936], ["Si", 0.6241, 0.2886, 0.6147], ["O", 0.2805, 0.8467, 0.9287], ["O", 0.3102, 0.6539, 0.6098], ["Si", 0.3452, 0.1124, 0.8976], ["O", 0.0628, 0.9264, 0.5534], ["O", 0.3074, 0.6951, 0.7483], ["Si", 0.8263, 0.1048, 0.618], ["O", 0.6228, 0.6722, 0.9765], ["O", 0.9436, 0.6191, 0.8895], ["Si", 0.903, 0.6456, 0.5204], ["O", 0.3727, 0.6471, 0.9425], ["O", 0.0134, 0.4074, 0.8964], ["O", 0.1681, 0.4959, 0.6287], ["O", 0.2506, 0.0184, 0.5281], ["O", 0.7263, 0.9626, 0.941], ["O", 0.2843, 0.7852, 0.4813], ["O", 0.8347, 0.2677, 0.9013], ["O", 0.4906, 0.534, 0.5999], ["O", 0.9998, 0.5651, 0.6751], ["Si", 0.1576, 0.1338, 0.7106], ["Si", 0.3805, 0.052, 0.5193], ["Si", 0.5553, 0.306, 0.7009], ["Si", 0.9121, 0.953, 0.8538], ["Si", 0.6025, 0.6864, 0.7735], ["O", 0.7216, 0.1946, 0.6189], ["O", 0.1675, 0.6811, 0.974], ["O", 0.6236, 0.335, 0.8918], ["Si", 0.4423, 0.64, 0.899], ["O", 0.07, 0.1507, 0.4625], ["Si", 0.8974, 0.7359, 0.9085], ["O", 0.5064, 0.2373, 0.5956], ["O", 0.0329, 0.0161, 0.8458], ["O", 0.3051, 0.1356, 0.9434], ["Si", 0.8094, 0.0165, 0.5305], ["O", 0.3513, 0.8067, 0.9977], ["O", 0.5649, 0.7849, 0.7416], ["O", 0.6288, 0.1194, 0.4455], ["O", 0.8624, 0.7783, 0.6319], ["O", 0.8696, 0.867, 0.7063], ["Si", 0.8148, 0.6701, 0.608], ["Si", 0.5869, 0.9079, 0.5432], ["Si", 0.8243, 0.3402, 0.8066], ["O", 0.8128, 0.6541, 0.4848], ["O", 0.6011, 0.7956, 0.5135], ["O", 0.7923, 0.5007, 0.6973], ["O", 0.1346, 0.4023, 0.4858], ["O", 0.2366, 0.4815, 0.8131], ["Si", 0.4137, 0.8706, 0.912], ["Si", 0.9963, 0.8674, 0.517], ["O", 0.3078, 0.3519, 0.6573], ["O", 0.8342, 0.9228, 0.815], ["O", 0.2939, 0.1485, 0.7198], ["O", 0.2279, 0.5897, 0.5147], ["O", 0.1097, 0.5881, 0.7596], ["O", 0.8792, 0.0961, 0.4976], ["O", 0.0956, 0.2341, 0.6858], ["O", 0.045, 0.1874, 0.8986], ["O", 0.1168, 0.215, 0.8245], ["Si", 0.2617, 0.5748, 0.8474], ["Si", 0.3678, 0.7259, 0.7902], ["O", 0.4112, 0.5522, 0.6703], ["O", 0.4072, 0.0344, 0.4732], ["Si", 0.3545, 0.441, 0.6906], ["O", 0.6774, 0.6763, 0.6095], ["O", 0.6153, 0.5703, 0.536], ["O", 0.9323, 0.8363, 0.8782], ["O", 0.3773, 0.5495, 0.8717], ["O", 0.2778, 0.6963, 0.8249], ["O", 0.2461, 0.8638, 0.6311], ["O", 0.1564, 0.5764, 0.878], ["Si", 0.1111, 0.604, 0.6515], ["O", 0.3363, 0.4709, 0.4578], ["O", 0.5148, 0.1747, 0.6983], ["Si", 0.6777, 0.6306, 0.9336], ["Si", 0.5656, 0.4756, 0.5662], ["O", 0.1393, 0.5852, 0.4424], ["Si", 0.2197, 0.7547, 0.6042], ["O", 0.8198, 0.4209, 0.8475], ["Si", 0.612, 0.7882, 0.6258], ["O", 0.7484, 0.5175, 0.9444], ["O", 0.0956, 0.3636, 0.7675], ["O", 0.9376, 0.4387, 0.4509], ["O", 0.0276, 0.922, 0.4746], ["Si", 0.726, 0.4657, 0.7373], ["O", 0.3923, 0.1858, 0.5317], ["O", 0.4479, 0.3773, 0.7162], ["O", 0.1122, 0.2943, 0.6141], ["O", 0.6317, 0.1152, 0.8934], ["O", 0.5488, 0.6257, 0.4654], ["O", 0.3592, 0.3024, 0.994], ["O", 0.0739, 0.1413, 0.542], ["O", 0.9636, 0.5204, 0.5224], ["O", 0.2321, 0.7809, 0.5572], ["Si", 0.1033, 0.1277, 0.8607], ["Si", 0.7455, 0.3208, 0.8703], ["O", 0.6711, 0.8427, 0.6634], ["O", 0.6646, 0.9119, 0.8641], ["O", 0.6617, 0.3929, 0.5851], ["O", 0.4872, 0.7426, 0.6361], ["O", 0.5946, 0.3431, 0.6568], ["O", 0.6544, 0.5757, 0.7518], ["O", 0.6564, 0.3477, 0.7296], ["O", 0.2582, 0.4837, 0.7202], ["O", 0.6128, 0.9544, 0.7884], ["Si", 0.5604, 0.2225, 0.909], ["O", 0.4818, 0.3916, 0.5403], ["Si", 0.2141, 0.6119, 0.7294], ["O", 0.9617, 0.2896, 0.9623], ["O", 0.0105, 0.732, 0.513], ["O", 0.8084, 0.9945, 0.6432], ["Si", 0.2158, 0.513, 0.4763], ["O", 0.8476, 0.544, 0.6229], ["O", 0.0179, 0.5028, 0.8247], ["O", 0.9461, 0.1599, 0.6301], ["O", 0.6741, 0.0019, 0.5245], ["O", 0.1531, 0.0227, 0.6809], ["O", 0.4143, 0.995, 0.8932], ["O", 0.9503, 0.7624, 0.9517], ["O", 0.3011, 0.3424, 0.5811], ["Si", 0.8097, 0.8702, 0.6656], ["Si", 0.7126, 0.0055, 0.8963], ["Si", 0.4285, 0.6205, 0.6299], ["O", 0.0982, 0.6996, 0.6167], ["Si", 0.0549, 0.2396, 0.7831], ["O", 0.8382, 0.0401, 0.8803], ["O", 0.6853, 0.7503, 0.8055], ["O", 0.0887, 0.1389, 0.7521], ["Si", 0.2898, 0.7132, 0.5212], ["Si", 0.0189, 0.2626, 0.6477], ["O", 0.3644, 0.0402, 0.6582], ["O", 0.5712, 0.6021, 0.9047], ["Si", 0.5469, 0.6676, 0.5123], ["O", 0.1928, 0.0562, 0.6032], ["Si", 0.0277, 0.5244, 0.8726], ["O", 0.8499, 0.6747, 0.5622], ["O", 0.7601, 0.7231, 0.9126], ["Si", 0.2841, 0.7431, 0.9611], ["O", 0.4589, 0.9851, 0.728], ["O", 0.4624, 0.9642, 0.5427], ["O", 0.2043, 0.3623, 0.9509], ["O", 0.5044, 0.8575, 0.9469], ["Si", 0.7, 0.8849, 0.818], ["O", 0.1854, 0.6638, 0.6861], ["O", 0.9509, 0.2979, 0.51], ["O", 0.861, 0.891, 0.5237], ["O", 0.4046, 0.8588, 0.7885], ["Si", 0.9955, 0.1704, 0.5051], ["Si", 0.8893, 0.4906, 0.6643], ["O", 0.1611, 0.1717, 0.994], ["Si", 0.9649, 0.2909, 0.915], ["O", 0.7267, 0.2568, 0.8266], ["Si", 0.1474, 0.0341, 0.559], ["Si", 0.254, 0.2453, 0.9679], ["O", 0.8398, 0.0736, 0.5714], ["O", 0.5576, 0.2201, 0.9567], ["O", 0.2343, 0.0987, 0.871]]}, "structure_after_r2scan": {"lattice_angstrom": [[11.771, 0.0, 0.0], [0.0, 11.771, 0.0], [0.0, 0.0, 33.832]], "sites_fractional": [["Al", 0.0193, 0.0244, 0.44], ["In", 0.2187, 0.2516, 0.4358], ["Al", 0.0188, 0.5217, 0.4208], ["In", 0.2273, 0.7545, 0.4294], ["Al", 0.5125, 0.0461, 0.4387], ["In", 0.7269, 0.2392, 0.4259], ["Al", 0.4671, 0.5351, 0.4399], ["In", 0.7298, 0.7262, 0.4429], ["As", 0.1155, 0.3756, 0.383], ["As", 0.3817, 0.1423, 0.3922], ["As", 0.1083, 0.8936, 0.3894], ["As", 0.3804, 0.6456, 0.3877], ["As", 0.5999, 0.3982, 0.3968], ["As", 0.8884, 0.126, 0.3925], ["As", 0.6079, 0.8752, 0.3999], ["As", 0.8822, 0.6465, 0.3897], ["Al", 0.9968, 0.2461, 0.3458], ["In", 0.2572, 0.0071, 0.3476], ["Al", 0.0018, 0.7585, 0.3462], ["In", 0.2587, 0.5058, 0.3462], ["Al", 0.5007, 0.261, 0.349], ["In", 0.7468, 0.9927, 0.3513], ["Al", 0.5076, 0.7583, 0.3481], ["In", 0.7515, 0.5043, 0.3495], ["As", 0.1142, 0.125, 0.3044], ["As", 0.3858, 0.375, 0.3044], ["As", 0.1142, 0.625, 0.3044], ["As", 0.3858, 0.875, 0.3044], ["As", 0.6142, 0.125, 0.3044], ["As", 0.8858, 0.375, 0.3044], ["As", 0.6142, 0.625, 0.3044], ["As", 0.8858, 0.875, 0.3044], ["Al", 0.0, 0.0, 0.2609], ["In", 0.25, 0.25, 0.2609], ["Al", 0.0, 0.5, 0.2609], ["In", 0.25, 0.75, 0.2609], ["Al", 0.5, 0.0, 0.2609], ["In", 0.75, 0.25, 0.2609], ["Al", 0.5, 0.5, 0.2609], ["In", 0.75, 0.75, 0.2609], ["As", 0.1142, 0.375, 0.2175], ["As", 0.3858, 0.125, 0.2175], ["As", 0.1142, 0.875, 0.2175], ["As", 0.3858, 0.625, 0.2175], ["As", 0.6142, 0.375, 0.2175], ["As", 0.8858, 0.125, 0.2175], ["As", 0.6142, 0.875, 0.2175], ["As", 0.8858, 0.625, 0.2175], ["Al", 0.0, 0.25, 0.174], ["In", 0.25, 0.0, 0.174], ["Al", 0.0, 0.75, 0.174], ["In", 0.25, 0.5, 0.174], ["Al", 0.5, 0.25, 0.174], ["In", 0.75, 0.0, 0.174], ["Al", 0.5, 0.75, 0.174], ["In", 0.75, 0.5, 0.174], ["As", 0.1142, 0.125, 0.1305], ["As", 0.3858, 0.375, 0.1305], ["As", 0.1142, 0.625, 0.1305], ["As", 0.3858, 0.875, 0.1305], ["As", 0.6142, 0.125, 0.1305], ["As", 0.8858, 0.375, 0.1305], ["As", 0.6142, 0.625, 0.1305], ["As", 0.8858, 0.875, 0.1305], ["Al", 0.9994, 0.9968, 0.0866], ["In", 0.2543, 0.247, 0.0858], ["Al", 0.9985, 0.5027, 0.0889], ["In", 0.2599, 0.7369, 0.083], ["Al", 0.5113, 0.989, 0.0896], ["In", 0.757, 0.2431, 0.0861], ["Al", 0.503, 0.492, 0.0879], ["In", 0.7569, 0.7462, 0.0855], ["As", 0.1125, 0.3825, 0.0483], ["As", 0.4043, 0.1123, 0.0475], ["As", 0.1062, 0.8676, 0.0425], ["As", 0.3989, 0.6053, 0.0413], ["As", 0.6163, 0.3679, 0.0443], ["As", 0.8909, 0.1178, 0.0404], ["As", 0.6164, 0.8704, 0.0436], ["As", 0.8992, 0.624, 0.0413], ["Al", 0.0286, 0.2411, 0.0041], ["In", 0.2645, 0.9861, 0.0085], ["Al", 0.0307, 0.7259, 0.9928], ["In", 0.2574, 0.4766, 0.9979], ["Al", 0.4933, 0.2513, 0.0012], ["In", 0.7463, 0.9949, 0.999], ["Al", 0.5065, 0.7637, 0.9925], ["In", 0.7364, 0.5147, 0.0061], ["O", 0.6072, 0.8822, 0.593], ["O", 0.4782, 0.6439, 0.7971], ["O", 0.4304, 0.7631, 0.8836], ["Si", 0.4144, 0.2856, 0.565], ["Si", 0.4081, 0.0847, 0.7039], ["O", 0.4261, 0.6769, 0.5322], ["O", 0.9219, 0.2448, 0.7945], ["Si", 0.2414, 0.9936, 0.6456], ["O", 0.8135, 0.4233, 0.7722], ["O", 0.9273, 0.3607, 0.6612], ["Si", 0.22, 0.3693, 0.6217], ["Si", 0.1119, 0.4765, 0.7918], ["Si", 0.5074, 0.8968, 0.7633], ["O", 0.4299, 0.2105, 0.8894], ["Si", 0.9989, 0.4185, 0.496], ["Si", 0.6212, 0.2839, 0.6164], ["O", 0.277, 0.8434, 0.9319], ["O", 0.3131, 0.6517, 0.613], ["Si", 0.342, 0.1087, 0.8992], ["O", 0.0675, 0.9226, 0.5556], ["O", 0.3018, 0.6914, 0.7509], ["Si", 0.8252, 0.1019, 0.6202], ["O", 0.6211, 0.667, 0.9794], ["O", 0.9371, 0.6109, 0.8903], ["Si", 0.9074, 0.6459, 0.5224], ["O", 0.3675, 0.6416, 0.9454], ["O", 0.0095, 0.4015, 0.8978], ["O", 0.1657, 0.4936, 0.63], ["O", 0.2532, 0.0164, 0.529], ["O", 0.716, 0.9597, 0.9432], ["O", 0.2905, 0.7862, 0.4832], ["O", 0.8298, 0.2611, 0.9027], ["O", 0.4949, 0.532, 0.6029], ["O", 0.9964, 0.5672, 0.6752], ["Si", 0.1586, 0.1313, 0.7124], ["Si", 0.3829, 0.051, 0.5204], ["Si", 0.5538, 0.3023, 0.7028], ["Si", 0.9081, 0.9461, 0.8559], ["Si", 0.5979, 0.6812, 0.7759], ["O", 0.7172, 0.1882, 0.6215], ["O", 0.1667, 0.6754, 0.978], ["O", 0.6208, 0.3313, 0.8917], ["Si", 0.4367, 0.6351, 0.9015], ["O", 0.0698, 0.1525, 0.4644], ["Si", 0.894, 0.7281, 0.9096], ["O", 0.5018, 0.2353, 0.5981], ["O", 0.0285, 0.01, 0.8481], ["O", 0.3031, 0.1363, 0.945], ["Si", 0.8124, 0.02, 0.5331], ["O", 0.3479, 0.8035, 0.0009], ["O", 0.5606, 0.7802, 0.7444], ["O", 0.6332, 0.117, 0.4492], ["O", 0.8664, 0.7693, 0.6365], ["O", 0.8718, 0.8727, 0.7085], ["Si", 0.8163, 0.6682, 0.6098], ["Si", 0.5886, 0.9096, 0.5471], ["Si", 0.8233, 0.3333, 0.8074], ["O", 0.8118, 0.6543, 0.4886], ["O", 0.6063, 0.7952, 0.5189], ["O", 0.7915, 0.5013, 0.6997], ["O", 0.1405, 0.4048, 0.4887], ["O", 0.2342, 0.4771, 0.8151], ["Si", 0.4106, 0.866, 0.9148], ["Si", 0.9985, 0.8689, 0.5185], ["O", 0.3044, 0.3495, 0.6591], ["O", 0.8287, 0.9164, 0.8176], ["O", 0.2945, 0.1468, 0.722], ["O", 0.23, 0.5923, 0.5172], ["O", 0.1063, 0.582, 0.761], ["O", 0.8788, 0.1001, 0.4998], ["O", 0.0945, 0.2338, 0.6895], ["O", 0.0411, 0.1808, 0.9006], ["O", 0.1151, 0.2093, 0.8268], ["Si", 0.2574, 0.5703, 0.8494], ["Si", 0.3633, 0.7213, 0.7924], ["O", 0.4122, 0.5479, 0.6729], ["O", 0.4114, 0.034, 0.4746], ["Si", 0.353, 0.4371, 0.6924], ["O", 0.6798, 0.6816, 0.6087], ["O", 0.6176, 0.5663, 0.5382], ["O", 0.9299, 0.8298, 0.8803], ["O", 0.3713, 0.544, 0.8748], ["O", 0.2751, 0.6925, 0.8278], ["O", 0.2489, 0.8614, 0.634], ["O", 0.1511, 0.5709, 0.8797], ["Si", 0.1099, 0.6032, 0.6522], ["O", 0.3427, 0.4771, 0.4609], ["O", 0.5164, 0.17, 0.7016], ["Si", 0.6739, 0.626, 0.9357], ["Si", 0.5655, 0.4727, 0.5682], ["O", 0.1426, 0.5857, 0.4446], ["Si", 0.2245, 0.7534, 0.6062], ["O", 0.8178, 0.4133, 0.8484], ["Si", 0.6134, 0.7881, 0.6285], ["O", 0.7444, 0.5128, 0.9466], ["O", 0.0975, 0.3565, 0.7694], ["O", 0.943, 0.4384, 0.4534], ["O", 0.0298, 0.9265, 0.4768], ["Si", 0.7246, 0.463, 0.7391], ["O", 0.3921, 0.1848, 0.5333], ["O", 0.4449, 0.3712, 0.7181], ["O", 0.1088, 0.2901, 0.6174], ["O", 0.6293, 0.112, 0.8943], ["O", 0.5561, 0.6289, 0.4676], ["O", 0.3567, 0.3051, 0.9953], ["O", 0.0757, 0.1381, 0.5438], ["O", 0.9684, 0.5214, 0.5247], ["O", 0.2414, 0.782, 0.5597], ["Si", 0.0995, 0.1211, 0.8625], ["Si", 0.7429, 0.3133, 0.8706], ["O", 0.675, 0.8353, 0.6669], ["O", 0.659, 0.9061, 0.8664], ["O", 0.6601, 0.3873, 0.5869], ["O", 0.4917, 0.7375, 0.6405], ["O", 0.5929, 0.3387, 0.6588], ["O", 0.6526, 0.5708, 0.7551], ["O", 0.654, 0.3457, 0.7316], ["O", 0.2578, 0.4804, 0.7224], ["O", 0.6083, 0.9498, 0.791], ["Si", 0.557, 0.2193, 0.909], ["O", 0.4786, 0.3911, 0.5429], ["Si", 0.2107, 0.6078, 0.7309], ["O", 0.958, 0.2857, 0.9634], ["O", 0.0123, 0.7339, 0.5135], ["O", 0.8065, 0.986, 0.6422], ["Si", 0.2201, 0.5159, 0.4784], ["O", 0.8395, 0.5396, 0.6247], ["O", 0.0156, 0.4943, 0.8257], ["O", 0.9407, 0.1569, 0.6367], ["O", 0.6767, 0.0041, 0.5295], ["O", 0.1549, 0.0222, 0.6821], ["O", 0.4125, 0.9915, 0.8972], ["O", 0.9489, 0.7526, 0.9528], ["O", 0.2973, 0.3386, 0.583], ["Si", 0.8128, 0.8666, 0.6677], ["Si", 0.7075, 0.0005, 0.8979], ["Si", 0.4314, 0.6173, 0.6328], ["O", 0.1017, 0.6994, 0.6176], ["Si", 0.0558, 0.2332, 0.7847], ["O", 0.8351, 0.0316, 0.8834], ["O", 0.6788, 0.7447, 0.8087], ["O", 0.0909, 0.1317, 0.7544], ["Si", 0.2954, 0.7139, 0.523], ["Si", 0.0164, 0.2608, 0.6514], ["O", 0.3662, 0.0384, 0.6603], ["O", 0.5651, 0.5973, 0.9081], ["Si", 0.5528, 0.6676, 0.515], ["O", 0.197, 0.0538, 0.6044], ["Si", 0.0232, 0.5176, 0.8733], ["O", 0.8613, 0.6756, 0.5652], ["O", 0.7567, 0.7184, 0.9151], ["Si", 0.2817, 0.7398, 0.964], ["O", 0.4544, 0.9816, 0.731], ["O", 0.4639, 0.965, 0.5447], ["O", 0.2007, 0.3626, 0.952], ["O", 0.5, 0.8497, 0.9499], ["Si", 0.6946, 0.8794, 0.8202], ["O", 0.1832, 0.6598, 0.6878], ["O", 0.9581, 0.2997, 0.5136], ["O", 0.8644, 0.8945, 0.5267], ["O", 0.4015, 0.8539, 0.7914], ["Si", 0.9977, 0.1712, 0.5069], ["Si", 0.8866, 0.4904, 0.6659], ["O", 0.1607, 0.1728, 0.996], ["Si", 0.9603, 0.285, 0.916], ["O", 0.726, 0.2486, 0.8271], ["Si", 0.1508, 0.0317, 0.56], ["Si", 0.2521, 0.2466, 0.969], ["O", 0.8468, 0.0792, 0.5735], ["O", 0.5532, 0.2192, 0.9569], ["O", 0.2295, 0.0899, 0.8739]]}, "definitions": "The barrier for holes is the channel's valence edge less the insulator's, and that for electrons is the insulator's conduction edge less the channel's. By our own rule, the glass's valence edge passes over one filled level for every 20 anions, which in oxides usually puts it 0.2 to 0.7 eV under the highest, and with nitrogen can put it further. Its conduction edge passes over up to as many empty levels that are spread over fewer than ten atoms.", "run_times": ["r²SCAN and HSE06 on the channel's crystal in our DFT code (8 atoms): 322 s on 16 vCPUs (Intel Xeon).", "melt, quench and vibrations of the glass with PET-MAD, 6 runs (117 atoms): 2,438 to 2,602 s each on 4 vCPUs (AMD EPYC).", "r²SCAN relaxation of the glass in our DFT code, 6 runs (117 atoms): 114 to 294 s each on 16 vCPUs (AMD EPYC, Intel Xeon).", "levels of the glass in our DFT code, once with HSE06 and twice with dielectric-dependent PBE0, 6 runs (117 atoms): 205 to 374 s each on 16 vCPUs (AMD EPYC, Intel Xeon).", "melt and quench of the insulator on the channel with PET-MAD, 10 runs (259 atoms): 1,025 to 1,640 s each on 16 vCPUs (AMD EPYC).", "r²SCAN relaxation of the stack in our DFT code, 10 runs (259 atoms): 220 to 380 s each on 16 vCPUs (AMD EPYC, Intel Xeon)."]}